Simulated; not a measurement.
{"formula": "NaOsOCl4", "space_group": "C2/m", "property": "relaxed structure and formation energy", "method": {"name": "r²SCAN+rVV10", "program": "dft", "known_error": "On layered crystals in our tests, it missed measured formation enthalpies by 0.08 eV per atom and volumes by 1.9% on average. Its competing phases and elements may have used any of our builds. Put on one zero, their energies agreed within 0.13 meV per atom in nine of ten, but about one magnetic run in fifty ended in another state."}, "notes": ["A learned potential took the relaxation's first steps, and DFT finished it. No distortion of lower symmetry was looked for, except any that an order of spins or orbitals brings, so the crystal may be unstable against one.", "The values with spin–orbit coupling rest on a further run, with no atom moved and the spins started along c. All the others leave it out.", "The hull is built from a list of measured and predicted phases of these elements, in the same method. Most of those were relaxed by a learned potential and then loosely by DFT, which in a few left the potential's cell as it was.", "In our tests the cohesive energies of 22 transition metals missed by 0.4 eV per atom on average, and a compound carries its elements' errors in proportion.", "A label such as Cl1 counts that element's sites, in the structure's order.", "The formation energy is relative to bcc Na, hcp Os, O₂ molecules and Cl₂ molecules.", "Our list of phases has no other structure of this formula, so none was compared.", "Its gap is called direct or indirect in the zone of the magnetic cell, which is twice as large as the crystal's primitive cell and folds its bands.", "Without a U, the gap in r²SCAN+rVV10 of a compound with moments on an open d shell can be several times too narrow.", "The magnetic orders were compared without spin–orbit coupling, which is strong on Os, and can change which is lowest.", "r²SCAN+rVV10 can choose the wrong magnetic order, or give one to a crystal that really has none."], "structure": {"cell": {"a": 12.19, "b": 3.709, "c": 6.733, "beta": 107.04}, "sites": [["Na", "2a", 0, 0, 0], ["Os", "2d", 0, 0.5, 0.5], ["O", "2c", 0, 0, 0.5], ["Cl", "4i", 0.3573, 0, 0.1807], ["Cl", "4i", 0.364, 0, 0.6828]], "relaxed_in": "r²SCAN+rVV10", "before_relaxation": {"source": "a guess, made by putting other elements into another crystal's structure, and relaxing or resizing it with learned potentials", "space_group": "C2/m", "cell": {"a": 12.573, "b": 3.671, "c": 6.875, "beta": 107.16}, "sites": [["Na", "2a", 0, 0, 0], ["Os", "2d", 0, 0.5, 0.5], ["O", "2c", 0, 0, 0.5], ["Cl", "4i", 0.364, 0, 0.1801], ["Cl", "4i", 0.367, 0, 0.6782]]}}, "values": {"formation_energy_eV_per_atom": -1.206, "energy_above_hull_meV_per_atom": 0, "cohesive_energy_eV_per_atom": 3.75, "band_gap_eV": 0.4, "gap_is_direct": false, "least_direct_gap_eV": 0.43, "density_g_per_cm3": 4.23, "volume_Å3_per_atom": 20.79, "magnetic_order": "antiferromagnetic", "kind_of_order_is_decided_in_this_method": true, "net_moment_μB_per_formula_unit": 0.0, "formation_energy_with_spin_orbit_eV_per_atom": -1.21, "band_gap_with_spin_orbit_eV": 0.32, "dimensions_of_bonding": 2, "is_polar": false, "nearest_neighbours_Å": {"Os–O": 1.85, "Os–Cl": 2.34, "Na–Cl": 2.95}, "neighbours": {"Na": "8 Cl (4 at 2.95 and 4 at 3.03 Å) [NaCl₈ cube]", "Os": "2 O at 1.85 Å (180° apart) and 4 Cl at 2.34 Å [OsO₂Cl₄ octahedron]", "O": "2 Os at 1.85 Å (180° apart)", "Cl1": "1 Os at 2.34 Å and 2 Na at 3.03 Å", "Cl2": "1 Os at 2.34 Å and 2 Na at 2.95 Å"}, "shortest_distances_of_other_pairs_Å": {"Na–O": 3.37, "Na–Na": 3.71, "Os–Os": 3.71, "Na–Os": 3.84}, "lowest_mixture_of_other_formulas": [{"formula": "NaOs2O2Cl6", "space_group": "Immm", "share_of_atoms": 0.471, "formation_energy_eV_per_atom": -1.098, "structure_is_by_analogy": true}, {"formula": "NaOsCl6", "space_group": "P4_2/m", "share_of_atoms": 0.343, "formation_energy_eV_per_atom": -1.06, "structure_is_from": "OQMD"}, {"formula": "NaCl", "space_group": "Fm-3m", "share_of_atoms": 0.114, "formation_energy_eV_per_atom": -2.147, "structure_is_from": "the Materials Project"}, {"formula": "OsO4", "space_group": "C2/c", "share_of_atoms": 0.071, "formation_energy_eV_per_atom": -1.022, "structure_is_from": "the Materials Project"}], "energy_above_that_mixture_meV_per_atom": -7}, "notes_on_the_results": {"notes": ["Through its 8 Cl, Na shares faces with 2 Na, and edges with 4 Os. Through its 2 O and 4 Cl, Os shares edges with 4 Na, and corners with 2 Os (Os–O–Os 180°).", "The strongest bonds, judged by their lengths, form layers, and the shortest contact between those is Cl–Cl at 3.53 Å.", "The relaxed crystal is itself among the listed phases, one built by analogy with a form of KOsOCl₄.", "Spin–orbit coupling changes the gap by at most a third, and on average narrows the direct gaps by under a third of the least one, so the bands are taken not to be inverted by it."]}, "run_times": {"relaxation_and_ground_state": ["The learned potential PET-MAD, first guess at the structure, which DFT may not use (7 atoms): 13 s on 4 vCPUs (AMD EPYC).", "r²SCAN+rVV10 single point, 9 runs (7 atoms): from 8 s (135 k-points, light settings) to 23 s (72 k-points, spin-polarised) on 4 vCPUs (Intel Xeon), summing to 2.1 min.", "r²SCAN+rVV10 single point, 11 runs (spin-polarised, light settings): from 5 s (7 atoms, 240 k-points) to 14 s (28 atoms, 48 k-points) on 16 vCPUs, summing to 89 s.", "r²SCAN+rVV10 relaxation, 12 runs (spin-polarised): from 14 s (7 atoms, 240 k-points, 7 steps) to 2.1 min (28 atoms, 96 k-points, 2 steps) on 16 vCPUs, summing to 6.2 min.", "r²SCAN+rVV10 single point with band energies, 4 runs (14 atoms, spin-polarised): from 10 s (48 k-points, bands at 12 k-points) to 34 s (192 k-points, bands at 277 k-points) on 16 vCPUs (AMD EPYC), summing to 84 s.", "r²SCAN+rVV10+SOC single point with band energies, 2 runs (14 atoms, 48 k-points): 24 s (bands at 12 k-points) and 31 s (with a search for the band edges over many further k-points) on 16 vCPUs.", "Together these used 2.8 vCPU-hours."]}}